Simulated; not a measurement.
{"formula": "CsTb2Ag3Se5", "space_group": "Cmcm", "property": "electric field gradients and quadrupole couplings", "method": {"name": "r²SCAN+rVV10", "program": "our DFT code", "known_error": "In our tests on 74 crystals, 83 quadrupole couplings of various elements lay typically 10% from the measured ones, and within 25% four times in five, though small ones can be far off."}, "notes": ["The gradients are for atoms at rest. Vzz is the tensor's principal value of largest size. A coupling is the size of eQVzz/h, for the isotope's tabulated quadrupole moment Q (Stone, IAEA, INDC(NDS)-0833, 2021). A site's number counts its element's sites in the structure's order.", "Any hyperfine field from the 4f moments of Tb is left out.", "The remaining notes are on the crystal's structure and ground state.", "Tb is calculated as trivalent, with its 4f electrons held in the core, so their moment and levels are left out. Its PAW file is pslibrary's, regenerated with an added f projector that was set by agreement with VASP.", "r²SCAN+rVV10 puts Cu's and Ag's filled d levels too high, so such a compound's gap is typically 0.6 to 1.1 eV too narrow, and can close."], "caution": "Some of these results are doubtful; see the notes after them.", "values": {"sites": {"Cs": {"Vzz_1e21_V_per_m2": 6.16, "asymmetry": 0.06, "Vzz_axis": "along a", "isotope": "133Cs", "quadrupole_coupling_size_MHz": 0.511, "highest_NQR_line_MHz": 0.109}, "Ag1": {"Vzz_1e21_V_per_m2": -6.21, "asymmetry": 0.47}, "Ag2": {"Vzz_1e21_V_per_m2": 1.94, "asymmetry": 0.48}, "Tb": {"Vzz_1e21_V_per_m2": null}, "Se1": {"Vzz_1e21_V_per_m2": -8.24, "asymmetry": 0.68}, "Se2": {"Vzz_1e21_V_per_m2": -11.5, "asymmetry": 0.52}, "Se3": {"Vzz_1e21_V_per_m2": 18.8, "asymmetry": 0.28}}}, "structure": {"cell": {"a": 4.266, "b": 15.398, "c": 17.423}, "sites": [["Cs", "4c", 0, 0.0605, 0.25], ["Ag", "4c", 0, 0.3434, 0.25], ["Ag", "8f", 0, 0.4178, 0.5405], ["Tb", "8f", 0, 0.1932, 0.5954], ["Se", "4c", 0, 0.7458, 0.25], ["Se", "8f", 0, 0.1807, 0.0698], ["Se", "8f", 0, 0.4316, 0.1168]], "relaxed_in": "r²SCAN+rVV10", "starting_structure": "a measured one from the Crystallography Open Database"}, "ground_state": {"method": "r²SCAN+rVV10", "program": "our DFT code", "energy_above_hull_meV_per_atom": 0, "magnetic_order_without_4f_moments": "none"}, "notes_on_the_results": {"notes": ["In 10²¹ V/m², Vzz comes out as −4.51 (asymmetry 0.87) at Tb. That isn't given as a value, since the 4f electrons are frozen as a round shell, which leaves out their own gradient.", "Where the asymmetry is near 1, Vzz's sign and axis say little."]}, "run_times": {"this_property": ["Our DFT code, r²SCAN+rVV10 single point with electric field gradients (22 atoms, 80 k-points): 27 s on 16 vCPUs (AMD EPYC)."]}}